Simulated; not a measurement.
{"formula": "ScFe6Ga6", "space_group": "Immm", "property": "surface energy and work function", "of": {"face": "(0 1 1)", "terminations": ["2 Fe, with Ga at 0.95 Å beneath it as cut", "Ga, with Ga at 0.08 Å and Fe at 0.59 Å beneath it as cut"]}, "method": {"name": "r²SCAN on a slab", "program": "dft", "known_error": "In our r²SCAN tests on four faces of Fe and Ni, work functions were 0.25 to 1.0 eV too low, and Fe's mean surface energy matched measurement; other magnets' are untested."}, "notes": ["The slab was started in the crystal's magnetic order, and no other was tried at the face.", "The surface stress is rough: in our test on one face of a metal, it went from 0.8 to 1.9 N/m with the mesh and the thickness.", "The moments are sizes, for each element's outermost atoms, however deep those lie. Each is within a sphere whose radius is about 0.4 of its atom's shortest bond, so a change in that bond at the face changes the value by that alone.", "The cut breaks 26.7 Fe–Ga (2.53 to 2.57 Å), 26.7 Ga–Ga (2.71 to 3.18 Å), 6.7 Fe–Fe (2.48 Å) and 6.7 Sc–Fe (3.25 Å) bonds per nm², for the two new faces together.", "The slab's two sides differ, so its energy and stress are their means, and any pair of numbers is in the order of the terminations.", "The slab is bare and stoichiometric. A learned potential (PET-OMat) chose its cut and starting positions, from which r²SCAN relaxed it, with its middle held. A reconstruction may have been missed, and no other thickness was tried.", "The remaining notes are on the crystal's structure and ground state.", "r²SCAN can give a metal moments that are too large, or that the real one lacks, and can choose the wrong order."], "values": {"mean_surface_energy_J_per_m2": 1.9, "work_function_eV": [4.01, 4.62], "mean_tensile_surface_stress_averaged_over_directions_N_per_m": 1.4, "outer_atoms_move_out_from_slab_middle_A": [{"Fe": -0.13}, {"Ga": -0.02}], "moment_within_spheres_of_topmost_atoms_μB": [{"Fe": 2.91}, {"Fe": 2.72}], "their_moment_within_spheres_in_the_crystal_μB": [{"Fe": 2.41}, {"Fe": 2.43}]}, "structure": {"cell": {"a": 4.974, "b": 8.453, "c": 8.561}, "sites": [["Sc", "2a", 0, 0, 0], ["Fe", "4h", 0, 0.2571, 0.5], ["Fe", "8k", 0.25, 0.25, 0.25], ["Ga", "4g", 0, 0.3278, 0], ["Ga", "4i", 0, 0, 0.3416], ["Ga", "4j", 0.5, 0, 0.1791]], "relaxed_in": "r²SCAN", "starting_structure": "a measured one from the Crystallography Open Database", "slab": {"atoms": 26, "thickness_A": 12.0, "surface_cell": {"a": 4.97, "b": 6.51, "gamma": 67.5}}}, "ground_state": {"method": "r²SCAN", "program": "dft", "energy_above_hull_meV_per_atom": 0, "magnetic_order": "ferromagnetic"}, "notes_on_the_results": {"notes": ["Another cut of this face gives 1.9 J/m²."]}, "run_times": {"this_property": ["The learned potential PET-OMat, first guess at the structure, which DFT may not use (13 atoms): 7 s on 4 vCPUs (Intel Xeon).", "The learned potential PET-OMat, screening and relaxations of candidate slabs, 3 runs (at most 96 atoms): from 84 s (1 face) to 1.9 min (12 faces) on 16 vCPUs, summing to 4.7 min.", "r²SCAN relaxation in a fixed cell (39 atoms, 40 k-points, spin-polarised, cell with vacuum, 5 steps): 92 s on 16 vCPUs (AMD EPYC).", "r²SCAN single point, 3 runs (spin-polarised): from 88 s (13 atoms, 1,232 k-points) to 3.0 min (26 atoms, 605 k-points) on 16 vCPUs, summing to 6.8 min.", "r²SCAN single point (13 atoms, 1,296 k-points, spin-polarised): 5 s on one H100 GPU.", "r²SCAN relaxation in a fixed cell, 3 runs (spin-polarised, cell with vacuum): from 85 s (26 atoms, 64 k-points, 4 steps) to 2.6 min (52 atoms, 24 k-points, 5 steps) on 16 vCPUs (AMD EPYC), summing to 5.8 min.", "r²SCAN single point, 4 runs (spin-polarised): from 53 s (13 atoms, 11×11×11 k-mesh) to 3.4 min (52 atoms, 55 k-points, cell with vacuum) on 16 vCPUs (AMD EPYC), summing to 9.2 min.", "Together these used 7.5 vCPU-hours and 5 s of an H100.", "These runs were for 4 cuts of its faces together."]}}